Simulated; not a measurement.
{"formula": "Sc3TaFe8", "space_group": "P3m1", "property": "relaxed structure and formation energy", "method": {"name": "r²SCAN", "program": "dft", "known_error": "On magnetic metals in our tests, it missed measured formation enthalpies by 0.08 eV per atom and volumes by 2% on average. Its competing phases and elements may have used any of our builds. Put on one zero, their energies agreed within 0.13 meV per atom in nine of ten, but about one magnetic run in fifty ended in another state."}, "notes": ["A learned potential took the relaxation's first steps, and DFT finished it. No distortion of lower symmetry was looked for, except any that an order of spins or orbitals brings, so the crystal may be unstable against one.", "The values with spin–orbit coupling rest on a further run, with no atom moved and the spins started along c. All the others leave it out.", "The hull is built from a list of measured and predicted phases of these elements, in the same method. Most of those were relaxed by a learned potential and then loosely by DFT, which in a few left the potential's cell as it was.", "In our tests the cohesive energies of 22 transition metals missed by 0.4 eV per atom on average, and a compound carries its elements' errors in proportion.", "The states at the Fermi level are averaged over about 0.1 eV.", "A label such as Sc1 counts that element's sites, in the structure's order.", "The formation energy is relative to hcp Sc (ferromagnetic in r²SCAN, unlike the real metal; the moments lower that metal by about 40 meV per Sc atom), bcc Ta and ferromagnetic bcc Fe.", "r²SCAN puts the magnetic metals Cr, Fe and Co too low in energy beside many of their compounds, so one that has been made can seem unstable, most of all where that element is among its competing phases. In our tests, the formation energies of CoSb, Co₂P, Zr₂Co, HfCo₂, FeGe, FeSi and Cr₃Si lay about 0.1 to 0.2 eV per atom above measured ones, but those of Pt's alloys with Cr or Fe (CrPt₃, FePt, FePt₃ and Fe₃Pt) lay about as far below.", "The magnetic orders were compared without spin–orbit coupling, which is strong on Ta, and can change which is lowest.", "r²SCAN can give a metal moments that are too large, or that the real one lacks, and can choose the wrong order."], "structure": {"cell": {"a": 4.951, "c": 8.08}, "sites": [["Sc", "1a", 0, 0, 0], ["Sc", "1a", 0, 0, 0.3754], ["Sc", "1b", "1/3", "2/3", 0.5001], ["Ta", "1b", "1/3", "2/3", 0.8747], ["Fe", "1c", "2/3", "1/3", 0.4361], ["Fe", "1c", "2/3", "1/3", 0.9375], ["Fe", "3d", 0.4989, 0.5011, 0.1825], ["Fe", "3d", 0.8344, 0.1656, 0.6914]], "relaxed_in": "r²SCAN", "before_relaxation": {"source": "a calculated one, made by putting other elements into a structure from the Materials Project or the Crystallography Open Database and relaxing it with the learned potential PET-OMat", "space_group": "P3m1", "cell": {"a": 4.895, "c": 7.977}, "sites": [["Sc", "1a", 0, 0, 0], ["Sc", "1a", 0, 0, 0.3754], ["Sc", "1b", "1/3", "2/3", 0.5003], ["Ta", "1b", "1/3", "2/3", 0.8743], ["Fe", "1c", "2/3", "1/3", 0.4363], ["Fe", "1c", "2/3", "1/3", 0.9377], ["Fe", "3d", 0.4979, 0.5021, 0.1831], ["Fe", "3d", 0.8348, 0.1652, 0.6918]]}}, "values": {"formation_energy_eV_per_atom": -0.141, "energy_above_hull_meV_per_atom": 18, "cohesive_energy_eV_per_atom": 4.92, "band_gap_eV": 0.0, "states_at_fermi_level_per_eV_per_atom": 0.31, "unenhanced_sommerfeld_coefficient_mJ_per_K2_per_mol_of_atoms": 0.74, "density_g_per_cm3": 7.38, "volume_Å3_per_atom": 14.29, "magnetic_order": "ferrimagnetic", "kind_of_order_is_decided_in_this_method": true, "net_moment_μB_per_formula_unit": 14.27, "formation_energy_with_spin_orbit_eV_per_atom": -0.142, "band_gap_with_spin_orbit_eV": 0.0, "states_at_fermi_level_with_spin_orbit_per_eV_per_atom": 0.33, "dimensions_of_bonding": 3, "is_polar": true, "nearest_neighbours_Å": {"Fe–Fe": 2.45, "Ta–Fe": 2.86, "Sc–Fe": 2.87}, "neighbours": {"Sc1": "12 Fe (3 at 2.87, 6 at 2.88 and 3 at 2.90 Å), 3 Ta at 3.03 Å and 1 Sc at 3.03 Å", "Sc2": "12 Fe (3 at 2.90, 3 at 2.92 and 6 at 2.93 Å) and 4 Sc at 3.03 Å", "Sc3": "12 Fe (3 at 2.90, 6 at 2.92 and 3 at 2.93 Å), 1 Ta at 3.03 Å and 3 Sc at 3.03 Å", "Ta": "12 Fe (3 at 2.86, 6 at 2.88 and 3 at 2.90 Å) and 4 Sc at 3.03 Å", "Fe1": "6 Fe (3 at 2.50 and 3 at 2.51 Å) and 6 Sc at 2.90 Å [icosahedron]", "Fe2": "6 Fe at 2.45 Å, 3 Sc at 2.90 Å and 3 Ta at 2.90 Å [icosahedron]", "Fe3": "6 Fe at 2.45 to 2.50 Å, 1 Ta at 2.86 Å and 5 Sc (2 at 2.88 and 3 at 2.93 Å) [icosahedron]", "Fe4": "6 Fe at 2.45 to 2.51 Å, 4 Sc (1 at 2.87 and 3 at 2.92 Å) and 2 Ta at 2.88 Å [icosahedron]"}, "lowest_mixture_of_other_formulas": [{"formula": "ScFe2", "space_group": "Fd-3m", "share_of_atoms": 0.75, "formation_energy_eV_per_atom": -0.164, "structure_is_from": "the Materials Project"}, {"formula": "TaFe2", "space_group": "P6_3/mmc", "share_of_atoms": 0.25, "formation_energy_eV_per_atom": -0.083, "structure_is_from": "the Materials Project"}], "energy_above_that_mixture_meV_per_atom": 3}, "notes_on_the_results": {"notes": ["The crystal lies 18 meV per atom above another structure of this formula, one from Alexandria in space group R3m. That structure has a formation energy of −0.159 eV per atom and 14.2 Å³ per atom, and is listed with 12 atoms in its primitive cell. On its own mesh of k-points, that structure's gap is zero in r²SCAN."]}, "run_times": {"relaxation_and_ground_state": ["r²SCAN single point (12 atoms, 75 k-points, spin-polarised): 25 s on 4 vCPUs (Intel Xeon).", "r²SCAN relaxation, 2 runs (12 atoms, 288 k-points, spin-polarised): 17 s (5 steps) and 21 s (6 steps) on 16 vCPUs (AMD EPYC).", "r²SCAN single point, 17 runs (12 atoms, light settings): from 13 s (240 k-points) to 66 s (240 k-points, spin-polarised) on 4 vCPUs (Intel Xeon), summing to 9.8 min.", "r²SCAN single point, 55 runs (spin-polarised): from 8 s (24 atoms, 144 k-points, light settings) to 4.0 min (12 atoms, 240 k-points, light settings) on 16 vCPUs, summing to 30 min.", "r²SCAN single point with band energies (12 atoms, 600 k-points, bands at 173 k-points, spin-polarised): 52 s on 16 vCPUs (Intel Xeon).", "r²SCAN single point with density of states (12 atoms, 144 k-points, 1,152-point k-mesh for the density of states, spin-polarised): 23 s on 16 vCPUs (AMD EPYC).", "r²SCAN+SOC single point with density of states (12 atoms, 144 k-points, 1,152-point k-mesh for the density of states): 47 s on 16 vCPUs (AMD EPYC).", "Together these used 9.4 vCPU-hours."]}}